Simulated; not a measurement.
{"formula": "C20H24BrNO3", "space_group": "P1", "property": "band gap", "method": {"name": "HSE06, without phonons or spin–orbit coupling, but for the values that name the coupling", "program": "dft", "known_error": ""}, "notes": ["Coordinates of k are in the reciprocal axes of the conventional cell."], "structure": {"cell": {"a": 4.95, "b": 5.403, "c": 17.38, "alpha": 99.06, "beta": 93.09, "gamma": 100.44}, "sites": [["C", "1a", 0, 0, 0], ["C", "1a", -0.0076, 0.9726, 0.5413], ["C", "1a", 0.0329, 0.1124, 0.6174], ["C", "1a", 0.06, 0.2915, 0.8981], ["C", "1a", 0.1227, 0.7649, 0.522], ["C", "1a", 0.2029, 0.0453, 0.6733], ["C", "1a", 0.2938, 0.6967, 0.5773], ["C", "1a", 0.3294, 0.8377, 0.6524], ["C", "1a", 0.3923, 0.8293, 0.3233], ["C", "1a", 0.5366, 0.2292, 0.4247], ["C", "1a", 0.632, 0.0362, 0.3613], ["C", "1a", 0.6902, 0.2378, 0.2417], ["C", "1a", 0.7394, 0.5291, 0.1396], ["C", "1a", 0.7987, 0.8329, 0.0426], ["C", "1a", 0.7982, 0.1674, 0.3051], ["C", "1a", 0.8192, 0.0467, 0.4826], ["C", "1a", 0.8586, 0.1313, 0.9426], ["C", "1a", 0.8719, 0.3782, 0.1915], ["C", "1a", 0.9154, 0.4263, 0.8422], ["C", "1a", 0.942, 0.6987, 0.0987], ["H", "1a", 0.0621, 0.5493, 0.8132], ["H", "1a", 0.0784, 0.8417, 0.1425], ["H", "1a", 0.0759, 0.5847, 0.0672], ["H", "1a", 0.0899, 0.6533, 0.4639], ["H", "1a", 0.1374, 0.1442, 0.0433], ["H", "1a", 0.1324, 0.883, 0.9687], ["H", "1a", 0.1845, 0.1682, 0.8659], ["H", "1a", 0.206, 0.4328, 0.94], ["H", "1a", 0.2345, 0.1513, 0.7323], ["H", "1a", 0.2633, 0.9087, 0.2846], ["H", "1a", 0.2682, 0.7531, 0.3669], ["H", "1a", 0.3965, 0.5372, 0.5621], ["H", "1a", 0.4682, 0.6735, 0.2892], ["H", "1a", 0.4695, 0.2089, 0.227], ["H", "1a", 0.5909, 0.3903, 0.0974], ["H", "1a", 0.6075, 0.6386, 0.1739], ["H", "1a", 0.6665, 0.9487, 0.0746], ["H", "1a", 0.6582, 0.6899, -0.0005], ["H", "1a", 0.7151, 0.9878, 0.9006], ["H", "1a", 0.731, 0.2533, 0.9739], ["H", "1a", 0.7811, 0.2877, 0.7971], ["H", "1a", 0.7864, 0.5454, 0.8738], ["H", "1a", 0.9299, 0.2723, 0.632], ["H", "1a", 1.0192, 0.2187, 0.3207], ["O", "1a", 0.1173, 0.3707, 0.1915], ["O", "1a", 0.367, 0.3576, 0.4124], ["O", "1a", 0.8142, 0.9259, 0.409], ["N", "1a", 0.6684, 0.2216, 0.4958], ["Br", "1a", 0.5526, 0.7356, 0.7291]], "relaxed_in": "r²SCAN+rVV10", "starting_structure": "a measured one from the Crystallography Open Database"}, "values": {"band_gap_eV": 3.77, "gap_type": "indirect", "valence_top_at": "zone-boundary point k = (0.5, −0.5, 0)", "conduction_bottom_at": "zone-boundary point k = (0, 0.5, −0.5)", "least_direct_gap_eV": 3.92, "least_direct_gap_at": "zone-boundary point k = (0.5, −0.5, 0)", "band_gap_with_spin_orbit_eV": 3.78}, "ground_state": {"method": "r²SCAN+rVV10", "program": "dft", "energy_above_hull_meV_per_atom": 188, "band_gap_eV": 2.87, "magnetic_order": "none"}, "notes_on_the_results": {"notes": ["The gap with spin–orbit coupling is HSE06's, plus the 0.01 eV that the coupling adds to the gap in r²SCAN on this structure.", "The remaining notes are on the crystal's structure and ground state.", "Its volume ends 9% smaller than in the measured structure from which it began. The calculation leaves out thermal and zero-point expansion."]}, "run_times": {"this_property": ["HSE06 single point with band energies (49 atoms, 30 k-points, bands at 8 k-points): 36 s on 32 vCPUs (AMD EPYC).", "r²SCAN single point, 2 runs (49 atoms): 14 s (24 k-points) and 52 s (98 k-points) on 16 vCPUs.", "r²SCAN single point with band energies, 3 runs (49 atoms, 24 k-points): from 15 s (bands at 15 k-points) to 28 s (bands at 96 k-points) on 16 vCPUs, summing to 63 s.", "r²SCAN+SOC single point with band energies (49 atoms, 24 k-points, with a search for the band edges over many further k-points): 74 s on 16 vCPUs (AMD EPYC).", "Together these used 73 vCPU-minutes.", "Of these, the runs added for a study of the band edges with spin–orbit coupling (methods run: r²SCAN, r²SCAN+SOC) used 54 vCPU-minutes.", "A calculation may also rest on runs that weren't added for it."]}}